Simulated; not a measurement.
{"formula": "Li3MoCl6", "space_group": "P-31c", "property": "magnetocrystalline anisotropy and orbital moments", "method": {"name": "r²SCAN with spin–orbit coupling, in the projected form, by second variation", "program": "dft", "known_error": "On insulators with first-row d³ or high-spin d⁵ ions in our tests, it missed the measured anisotropy by up to 0.35 meV per magnetic atom. On eight of those in the DFT code, second variation missed by up to 0.13 meV, which was half of that crystal's measured value, and gave the wrong sign for one with a tiny anisotropy. r²SCAN has no unique form for spins that can tilt. On 60 random magnets with small cells, in the DFT code but with older PAW data and coarser k-meshes, the spin–orbit part in its multicollinear form, which we trust less, differed from the projected form's by a median of 21%, and had the other sign for 6. In the projected form, second variation came within 10% of self-consistent runs for 56 of the 58 of those that had both."}, "notes": ["These values belong to the calculated collinear order, which may well not be the real one, and another order would have others.", "With 4d and 5d ions we have set three insulators against measurements, whose sizes are uncertain by a factor of two or three. For SrRu₂O₆ and NaOsO₃ r²SCAN gave the measured easy axis, but a smaller size, by up to about five times, or fifteen with canting left out. For (NH₄)₂ReF₆, with rubidium standing in for its ammonium, it gave about twice the size that a powder's susceptibility suggests, and the other sign.", "The anisotropy is for 0 K, and includes the dipolar energy. We haven't tested the orbital moments against measurements.", "The remaining notes are on the crystal's structure and ground state.", "The gap in r²SCAN+U may be too narrow, but a U on Mo or W can also open a gap in a crystal that is really a metal.", "r²SCAN+U can choose the wrong magnetic order, or give one to a crystal that really has none."], "caution": "Some of these results are doubtful; see the notes after them.", "values": {"anisotropy_constant_MJ_per_m3": -0.086, "anisotropy_energy_meV_per_magnetic_atom": -0.11, "easy_plane_at_right_angles_to": "c", "direction_is_clear_of_the_known_error": false, "spin_magnetisation_T": 0.17, "orbital_moments_μB": {"spins along c": {"Mo": -0.051, "Cl": 0.002}, "spins along [1 −1 0]": {"Mo": -0.051, "Cl": 0.002}}}, "structure": {"cell": {"a": 6.344, "c": 11.769}, "sites": [["Li", "2a", 0, 0, 0.25], ["Li", "4f", "1/3", "2/3", 0.5363], ["Mo", "2c", "1/3", "2/3", 0.25], ["Cl", "12i", 0.0259, 0.3465, 0.1257]], "relaxed_in": "r²SCAN+U (U = 2.7 eV on Mo)", "starting_structure": "a guess, made by putting other elements into another crystal's structure, and relaxing or resizing it with learned potentials"}, "ground_state": {"method": "r²SCAN+U", "program": "dft", "energy_above_hull_meV_per_atom": 10, "magnetic_order": "ferromagnetic", "kind_of_order_is_decided_in_this_method": false}, "notes_on_the_results": {"notes": ["Spin–orbit coupling is added to the collinear state by second variation. In r²SCAN the spin moments within atomic spheres are Mo 2.08 μB. This calculation leaves out the U, so its moments and gap differ from the ground state's. Without spin–orbit coupling, and on a rough k-mesh, the gap is about 2.6 eV.", "The spins come out lying in the plane at right angles to c. Along c they cost 0.111 meV per magnetic atom more, so K = −0.086 MJ/m³. In our tests on insulators semilocal functionals have missed by as much as this K, so which direction is easiest is in some doubt.", "In meV per magnetic atom, the energy along [1 −1 0] less that along c is made of −0.110 from spin–orbit coupling in second variation and −0.001 from the dipolar fields between the atoms (without a sample's shape). Half the change in each element's spin–orbit energy is Li +0.000, Mo −0.109, Cl −0.001. That splits what two elements cause together equally between them, and would add up to the first part if second order were exact.", "Orbital moments are means over a site's atoms, projected on orthogonalised (Löwdin) atomic orbitals, in second variation, and positive where parallel to the atom's spin.", "The anisotropy field 2|K|/M would be 1.27 T, but no field, magnetic hardness or energy product is given as a value where μ₀M is under 0.2 T.", "The dipolar part is summed over the spin density of the run without spin–orbit coupling. It leaves out each atom's field on itself, taking an atom to be all the points that lie nearest to it. With touching spheres as the atoms, it would be −0.002 meV per magnetic atom, in place of −0.001.", "In its projected form, r²SCAN sees the spin density only along the direction that is being tested, so a tilt of the spins away from that direction has no exchange field.", "The finest k-mesh has 256 points, with a smearing of 0.05 eV. The directions are compared by their free energies at that smearing. The PAW data and the cutoff, of 495 eV, are the defaults of the DFT code.", "The remaining notes are on the crystal's structure and ground state.", "The magnetic order is undecided, since the lowest states are too close to rank with confidence."]}, "run_times": {"this_property": ["r²SCAN single point (20 atoms, 32 k-points, spin-polarised): 8 s on 4 vCPUs (Intel Xeon).", "NumPy and SciPy, dipolar sum over the spin density: 13 s on 4 vCPUs (Intel Xeon).", "r²SCAN single point with force-theorem magnetic anisotropy, continued from the converged state, 2 runs (20 atoms, 32 k-points, spin-polarised): 26 s and 62 s (256-point k-mesh for the non-self-consistent bands) on 4 vCPUs (Intel Xeon).", "Together these used 7.3 vCPU-minutes."]}}